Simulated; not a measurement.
{"step": "Ir(acac)* → Ir(CH3C(O)CC(CH3)O)* + H*", "abbreviations": {"acac": "acetylacetonate, C5H7O2"}, "face": "Ir(211)", "about": "Part of a network of reactions for the thermal atomic layer deposition of Ir on itself. The slab was cut from the crystal at rev-vdW-DF2's lattice (a = 3.859 Å), and is 8.5 Å thick, with its lowest 50% of atoms held. It has (111) terraces three atoms wide, between (100) steps. In rev-vdW-DF2's tests of this slab with Cl, CO and an adatom, a finer k-mesh than the energies' moved an energy of adsorption by up to 0.008 eV (0.4%), a wider cell (where the site was the same) by 0.009 eV (0.5%), and more held layers by 0.02 eV (1.2%), where the percentages are of those energies' mean size.", "method": "Plane-wave PAW DFT in our DFT code. rev-vdW-DF2 made the structures and vibrations, from starts that learned potentials proposed, and r²SCAN+rVV10, optB88-vdW and RPBE are single points on those structures. optB88-vdW is close kin to rev-vdW-DF2, so their agreement shows little, and RPBE has no dispersion, so it binds large fragments too weakly. A star marks what is adsorbed. Each fragment is alone in its cell on a clean face, where a film that grows is crowded and rough. Energies are electronic, with no zero-point energy unless they say so. The slab is Ir72, with its lowest 36 atoms held, in a cell of 1.09 nm² by 27.5 Å, with a dipole correction. Its k-mesh is 2×2 shifted for structures and 3×3 shifted for energies, which are extrapolated from a Gaussian smearing of 0.2 eV. Each energy had a search for lower electronic states. rev-vdW-DF2's also tested for a magnet, and the other methods have spin only where it found one. Wavenumbers are with the slab held still, so by the reduced mass the stretch of a bond to one of its atoms is too low, by up to about half where that atom is much the lighter. Reactants and products are each at their lowest found, and apart, from runs that aren't among those timed here. Atoms count as bonded within 1.22 times the sum of their covalent radii plus 0.1 Å, and hollows of different stacking aren't told apart.", "search": "The learned potential PET-MAD began 18 scans and 40 guesses with the bonds half made, and refined the lowest, which it also tried at 24 other places. Another learned potential climbed from 32 copies of the lowest tops. DFT tried 2 of the lowest paths, and a lower one may exist. Moves between sites and conformers are taken to be faster than the step. One calculator jumped between all these structures, which is the likely cause of any warning on its trajectory's energy.", "known_errors": ["Against 15 barriers of small molecules on Ru, Rh, Ir and NiAl, derived from measurements (three are those of functionals that match molecular beams, one of them RPBE), the mean absolute error was 0.41 eV (46% of the mean size) in rev-vdW-DF2, 0.50 (55%) in r²SCAN+rVV10, 0.35 (39%) in optB88-vdW and 0.16 (18%) in RPBE. On average rev-vdW-DF2 put the 7 from the gas 0.56 eV (77%) too low, the 5 splittings on the surface 0.29 eV (31%) too low and the 3 recombinations 0.28 eV (22%) too high. In rev-vdW-DF2, 29 differences between them of over 0.2 eV (0.87 on average) were 58% off, and 86% had the right sign. So rev-vdW-DF2 missed our pass mark (0.2 eV and 25%, with differences under 50% off and 85% right in sign). RPBE met it. Trends between faces are barely tested. No measured case had a halogen, a precursor or a large ligand, or was on Mo or a silicide.", "In all 26 whole reactions that were checked against tabulated enthalpies (of metal halides, carbonyls and RuO₄), all four methods put the way from the gaseous precursor to the film too far uphill, by a mean 1.6 to 1.9 eV a molecule (47% to 57% of the mean size). Their spread doesn't show this error, and how it's shared among the steps is unknown.", "A random 162 steps were searched again on PET-MAD alone, about three times as hard and from another seed. In rev-vdW-DF2 its top was over 0.1 eV lower (about 14% of a typical barrier) in 24, and that much higher in 11. Only 10 of the lower ones were converged saddles that lead to the products, and those were at most 0.5 eV lower.", "As a test of the program alone, VASP made r²SCAN+rVV10 single points on the same structures for 1099 steps of smaller fragments without spin. Its barriers differed from our DFT code's by a mean 0.004 eV (0.6% of their mean size), and by at most 0.03."], "outcome": "The top is a saddle that was converged on DFT's forces, with a negative curvature along its mode. DFT relaxations from its two sides gave the structures before and after it. Those could stop at 0.05 eV/Å, so either may be a shelf and no true minimum.", "top_above_the_reactants_eV": {"rev-vdW-DF2": 0.76, "r²SCAN+rVV10": 0.81, "optB88-vdW": 0.8, "RPBE": 0.56, "range": "0.25 eV, 34% of their mean size (0.05 eV without RPBE)"}, "reaction_energy_eV": {"rev-vdW-DF2": -0.35, "r²SCAN+rVV10": -0.42, "optB88-vdW": -0.22, "RPBE": -0.04, "range": "0.38 eV, 148% of their mean size (0.20 eV without RPBE)", "signs": "agree"}, "rates": {"about": "By transition-state theory, at kT/h over the highest in free energy of the top and the two sides, with no tunnelling, diffusion or count of equivalent paths. Where two fragments meet, a constant is per site, and is to be multiplied by both coverages. The adsorbate's atoms vibrate harmonically on a rigid slab, with imaginary modes and those under 50 cm⁻¹ raised to that, which understates the entropy of what is loosely bound.", "°C": [200, 300, 400], "forward": {"rev-vdW-DF2_zero_point_change_to_the_top_eV": -0.13, "rev-vdW-DF2_prefactor_over_the_top_at_300_°C_per_s": "1.6e+13", "log10_rate_constant_per_s": {"rev-vdW-DF2": [6.5, 7.7, 8.6], "r²SCAN+rVV10": [5.9, 7.3, 8.2], "optB88-vdW": [6.1, 7.4, 8.3], "RPBE": [8.6, 9.5, 10.1], "range": [2.7, 2.2, 1.9], "range_without_RPBE": [0.6, 0.4, 0.4]}}, "backward": {"rev-vdW-DF2_zero_point_change_to_the_top_eV": 0.03, "rev-vdW-DF2_prefactor_over_the_top_at_300_°C_per_s": "3.2e+13", "log10_rate_constant_per_s": {"rev-vdW-DF2": [1.4, 3.5, 5.0], "r²SCAN+rVV10": [0.0, 2.4, 4.1], "optB88-vdW": [2.4, 4.4, 5.8], "RPBE": [6.8, 8.0, 8.8], "range": [6.8, 5.6, 4.7], "range_without_RPBE": [2.4, 2.0, 1.7]}}}, "in_rev-vdW-DF2": {"apart": {"Ir(acac)*": "Ir to 5 Ir; C to 1 Ir (×2); O to 1 Ir", "Ir(CH3C(O)CC(CH3)O)*": "Ir to 5 Ir; O to 1 Ir; C to 2 Ir; C to 1 Ir", "H*": "H to 2 Ir"}, "along_the_path": {"before": {"eV_against_the_top_on_the_structures_mesh": -0.61, "parting_C8–H9_Å": 1.1, "bonded": "Ir to 5 Ir; O to 1 Ir; C to 1 Ir (×2)"}, "top": {"eV_against_the_top_on_the_structures_mesh": 0.0, "parting_C8–H9_Å": 1.51, "bonded": "Ir to 5 Ir; O to 1 Ir; C to 1 Ir; H to 1 Ir"}, "after": {"eV_against_the_top_on_the_structures_mesh": -0.33, "parting_C8–H9_Å": 2.31, "bonded": "Ir to 5 Ir; O to 1 Ir; C to 1 Ir; H to 2 Ir"}}, "at_the_top": {"bonds_to_the_slab_Å": {"Ir1–Ir(s)": [2.54, 2.57, 2.65, 2.66, 2.67], "O7–Ir(s)": [2.09], "C8–Ir(s)": [2.13], "H9–Ir(s)": [1.75]}, "own_bonds_Å": {"C2–C6": 1.5, "C6–O7": 1.28, "C6–C8": 1.44, "C8–C10": 1.41, "C10–C11": 1.5, "Ir1–O15": 1.99, "C10–O15": 1.3}, "bader_charge_e": -0.27, "bader_charges_e": {"Ir1": 0.26, "C2": 0.02, "C6": 0.77, "O7": -1.05, "C8": -0.18, "C10": 0.69, "C11": 0.03, "O15": -1.04}, "work_function_eV": {"clean": 5.53, "with_it": 4.18}, "d_band_centre_of_the_bonded_atoms_when_clean_eV": -2.07, "largest_move_of_a_slab_atom_Å": 0.17, "wavenumbers_cm-1": "919i 27 53 98 101 109 130 146 160 169 199 228 253 292 319 381 525 543 592 632 648 815 836 952 995 1001 1005 1016 1269 1296 1338 1347 1370 1392 1414 1426 1442 1445 1477 2949 2955 3014 3021 3056 3066", "structure_Å": "Ir1 0.00 0.00 0.75; C2 -0.11 -4.85 3.91; H3 0.63 -4.83 4.72; H4 -0.29 -5.91 3.65; H5 -1.04 -4.40 4.26; C6 0.44 -4.18 2.68; O7 1.25 -4.90 2.00; C8 0.08 -2.86 2.22; H9 1.15 -2.74 1.16; C10 -0.08 -1.78 3.10; C11 -0.18 -1.86 4.60; H12 -0.07 -0.85 5.02; H13 -1.17 -2.25 4.90; H14 0.59 -2.52 5.04; O15 -0.10 -0.55 2.67; Ir(s) -1.01 0.93 -1.39; Ir(s) 1.17 -0.84 -1.37; Ir(s) 1.47 1.72 -0.64; Ir(s) -0.28 -2.57 0.15; Ir(s) -2.42 -0.85 0.02; Ir(s) 1.82 -4.38 0.06"}}, "run_times": ["a search for a fragment's poses with the learned potential PET-MAD (87 atoms): 774 s on 16 vCPUs (AMD EPYC).", "a search for a step's saddles with the learned potential PET-MAD (87 atoms): 1,117 s on 16 vCPUs (AMD EPYC).", "rev-vdW-DF2 search for a saddle and its ends in our DFT code, with the learned potential PET-MAD choosing the steps (87 atoms): 2,527 s on 16 vCPUs (Intel Xeon).", "rev-vdW-DF2 relaxation of a slab in our DFT code (72 atoms): 37 s on 16 vCPUs (AMD EPYC).", "rev-vdW-DF2 single point on a slab in our DFT code, with a search for lower electronic states, 3 runs (72 to 87 atoms): 43 to 546 s each on 16 vCPUs (AMD EPYC).", "r²SCAN+rVV10 single point on a slab in our DFT code, with a search for lower electronic states, 2 runs (72 to 87 atoms): 302 to 517 s each on 16 vCPUs (AMD EPYC, Intel Xeon).", "optB88-vdW single point on a slab in our DFT code, with a search for lower electronic states, 2 runs (72 to 87 atoms): 76 to 162 s each on 16 vCPUs (AMD EPYC, Intel Xeon).", "RPBE single point on a slab in our DFT code, with a search for lower electronic states, 2 runs (72 to 87 atoms): 53 to 57 s each on 16 vCPUs (AMD EPYC).", "searches for saddles and their ends with a learned potential, and not DFT (87 atoms): 41 s on one shared H100.", "rev-vdW-DF2 force constants of an adsorbate by finite differences in our DFT code, 3 runs (87 atoms): 772 to 1,228 s each on 16 vCPUs (AMD EPYC, Intel Xeon)."]}